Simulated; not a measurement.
{"film": "amorphous InGaZnO₄ of low density (5.53 g/cm³)", "atoms_in_a_cell": {"In": 24, "Ga": 24, "Zn": 24, "O": 96}, "method": "Plane-wave PAW calculations in our DFT code, on periodic amorphous cells of about 72 metal atoms, which a learned potential quenched and r²SCAN relaxed. The other methods are single points there, and the nuclei are at rest. DD-PBE0 has 1/ε∞ of exact exchange, and HISS is a double range-separated hybrid. DD-RSH-CAM has Thomas and Fermi's range here, counting the d shells, which isn't fitted to ε(q) as the published method's is. In the gaps that share is 0.292 and that range 1.27 Å⁻¹, while for ε∞ DD-PBE0's share is 1.11 over r²SCAN's ε∞ of the cell. The structures are from the one k-point (¼, ¼, ¼), and the levels and masses from a 2×2×2 mesh that includes Γ. Permittivities are by perturbation theory, with the field on a shifted 2×2×2 mesh. The middle of the smooth cutoff is at 540 eV, or 510 in the hybrids and 570 in TASK, and the ageing's trials were at 330.", "film's_making": "The film is modelled by 8 cubic, periodic and stoichiometric cells of 168 atoms, with no surface and no hydrogen of their own. A learned potential cooled each from a melt, at 10 K/ps from 1,900 to 700 K, in a swollen box that it then released, which left it less dense, with wider voids. r²SCAN relaxed the cells to zero pressure, though a cube keeps a shear stress of about 1 GPa, and aged them: it put a vacancy (neutral, and +2) or a proton at each O, or a hydride beside each metal atom, relaxed, undid that and relaxed again, and kept any form that was over 0.04 eV lower with no O–O or metal–metal bond. A wider search can still find lower ones. A sputtered or ALD film isn't made so, and its structure may differ.", "definitions": "The gap is from the highest filled level to the lowest empty one. The former is a localised tail state, so it isn't a Tauc gap. An edge's zero is the electrostatic potential within 0.5 Å of the O nuclei, less the free atom's, as a mean. It depends on the PAW datasets, so only changes between films in one method mean anything. Those aren't band offsets, since the zero moves with O's neighbours, as a core level does. The mass is the mean of three at the conduction band's minimum, with no carriers. The ions' part is harmonic and at fixed strain, and one soft mode can raise it greatly, so a film's is its cells' median. A metal atom is bonded to each O within 2.65 Å for In, 2.4 for Ga and 2.5 for Zn. The number of atoms that a state is spread over is the inverse of the sum of their shares' squares. Bragg strength is the mean of the three largest |⟨exp(ik·r)⟩|², and crystal-like atoms are counted by Steinhardt's q₆, each for the more ordered of the cations and the anions. A cell that passed 0.35 or 25% was dropped.", "known_errors": "In one cell of InGaZnO₄, Γ alone gave gaps within 0.05 eV (1.1%) of this mesh's in r²SCAN, TASK, HSE06, PBE0, DD-RSH-CAM and G₀W₀, and finer meshes raised r²SCAN's ε∞ by 0.4%. G₀W₀'s gap there, at Γ, was 21% wider from HSE06 than from r²SCAN. Before any ageing, eight cells of InGaZnO₄ that were three times as large had mean gaps at Γ 11 ± 4% narrower in r²SCAN and 7 ± 2% in HSE06 than eight of this size (with standard errors). So the gap isn't converged in size, probably since a larger cell holds a deeper tail state. In r²SCAN those cells were 1.3 ± 0.8% denser, and their mean bonds 0.1 to 0.2% longer. For ten cells drawn at random across the films, r²SCAN in VASP (at 600 eV, with its own PAW datasets) gave gaps at Γ 1.2 to 2.7% narrower than our DFT code's, and pressures of 0.8 to 1.1 GPa, which our DFT code's stiffnesses turn into 0.8 to 1.2% more volume. With harder datasets, at 750 eV and Γ alone, one of them had −0.6 GPa.", "lab_check": "Against measured films, r²SCAN's densities of InGaZnO₄, In₂O₃ and Ga₂O₃ were 2.3% off and the peaks of six bond lengths 0.9% (root mean squares), within our bars of 5 and 2%. Ten measured gaps, of eight compositions from In:Ga:Zn 1:0:1 to Ga₂O₃, were compared with the nearest of ours. On average HSE06's were 21% too narrow, which misses our bar of 15%, r²SCAN's 56%, TASK's 25% and those of G₀W₀ on r²SCAN 6%, while HISS's were 8% too wide, DD-PBE0's 9% and DD-RSH-CAM's 34%. A measured gap is an extrapolated onset, which leaves out the tail states that set these. HSE06's changes with composition were off by 18% of the measured changes (0.14 eV), within our bar of 50%. With no bar set, for InGaZnO₄ and Ga₂O₃ the root of DD-PBE0's ε∞ was 3 to 5% under the refractive index at 620 to 980 nm, and that ε∞ with the ions' part was 1 and 10% over the static permittivity. The masses and edges weren't checked.", "cell": 8, "structure_in_r²SCAN": {"cube's_side_Å": 13.19, "positions_Å": ["In 10.481 10.104 12.305", "In 4.377 12.516 13.155", "In 9.195 2.703 2.412", "In 1.351 10.207 13.108", "In 11.393 4.712 0.372", "In 8.381 10.415 6.688", "In 10.335 2.058 11.964", "In 13.004 9.818 10.310", "In 10.019 0.307 6.942", "In 4.755 2.068 5.346", "In 3.201 13.001 7.728", "In 8.268 2.269 8.922", "In 5.968 7.108 2.646", "In 13.039 0.947 9.577", "In 2.631 11.688 10.586", "In 9.135 5.926 3.363", "In 11.880 9.122 6.909", "In 6.462 1.299 2.207", "In 8.114 12.381 3.843", "In 0.028 12.071 7.333", "In 7.262 7.859 10.548", "In 9.053 9.566 2.541", "In 8.028 4.762 0.151", "In 10.068 12.508 10.064", "Ga 0.591 2.285 12.703", "Ga 3.259 4.323 12.557", "Ga 1.399 7.112 3.100", "Ga 12.205 6.558 10.683", "Ga 8.925 6.921 7.391", "Ga 1.331 5.994 8.407", "Ga 11.979 4.057 3.549", "Ga 6.601 4.608 10.250", "Ga 12.242 2.756 6.551", "Ga 1.974 0.929 4.943", "Ga 2.278 7.368 10.906", "Ga 2.908 1.843 10.655", "Ga 5.739 9.407 0.589", "Ga 12.069 11.299 1.962", "Ga 4.284 12.356 3.366", "Ga 3.130 7.199 0.477", "Ga 1.993 2.867 7.679", "Ga 6.533 7.381 5.759", "Ga 9.992 8.900 9.502", "Ga 11.367 5.258 8.028", "Ga 6.079 9.945 3.871", "Ga 6.540 4.431 4.233", "Ga 2.030 9.155 8.191", "Ga 4.219 3.864 2.484", "Zn 6.308 4.901 7.313", "Zn 9.437 5.320 10.625", "Zn 5.157 2.050 8.509", "Zn 4.960 7.369 8.703", "Zn 9.427 12.582 0.603", "Zn 11.758 1.209 1.453", "Zn 12.247 1.078 4.098", "Zn 3.634 9.216 5.192", "Zn 11.112 11.585 4.503", "Zn 11.716 8.302 3.491", "Zn 5.114 10.244 8.218", "Zn 1.405 4.431 1.776", "Zn 3.860 4.866 9.516", "Zn 8.380 7.674 0.140", "Zn 1.471 12.999 1.982", "Zn 12.839 7.751 0.376", "Zn 1.282 7.564 5.640", "Zn 6.858 12.740 8.191", "Zn 1.655 4.103 4.728", "Zn 9.046 3.745 6.077", "Zn 12.703 12.618 12.448", "Zn 12.164 6.125 5.609", "Zn 7.542 10.646 12.069", "Zn 5.837 2.678 12.958", "O 10.919 5.249 4.422", "O 1.668 3.661 0.018", "O 5.446 6.613 6.991", "O 6.879 8.749 12.507", "O 7.418 3.022 1.250", "O 4.908 0.835 6.996", "O 8.246 4.215 9.534", "O 1.666 12.936 6.316", "O 5.428 8.331 4.586", "O 9.765 4.687 1.700", "O 1.333 12.697 9.003", "O 11.079 10.674 10.312", "O 11.319 11.707 0.323", "O 9.809 7.858 3.438", "O 2.538 3.589 3.096", "O 8.925 7.305 9.200", "O 3.680 0.503 4.457", "O 6.083 12.654 3.186", "O 9.924 1.263 0.696", "O 11.671 1.101 5.916", "O 13.031 3.321 4.951", "O 4.588 8.054 1.169", "O 6.626 3.978 11.930", "O 12.743 4.725 2.026", "O 3.668 3.485 10.983", "O 5.840 8.931 9.375", "O 2.267 8.318 4.203", "O 1.849 8.162 12.711", "O 5.960 6.276 10.083", "O 0.790 6.386 10.207", "O 5.490 3.920 8.838", "O 11.229 5.240 9.847", "O 5.186 5.258 3.174", "O 2.509 2.576 5.875", "O 5.864 3.743 5.809", "O 2.370 6.220 1.811", "O 0.283 10.036 8.142", "O 12.567 9.310 12.448", "O 10.809 3.733 7.145", "O 8.770 11.559 2.060", "O 1.367 7.596 7.493", "O 0.344 0.742 0.566", "O 6.606 1.072 9.251", "O 11.711 8.143 9.852", "O 12.065 6.357 12.503", "O 12.521 8.047 5.291", "O 9.030 11.859 11.986", "O 10.771 6.789 7.126", "O 8.854 12.339 8.302", "O 0.677 11.188 1.610", "O 8.708 1.957 6.926", "O 8.846 9.351 10.881", "O 1.940 9.148 10.073", "O 7.746 10.355 4.492", "O 12.149 11.005 5.962", "O 11.628 13.056 8.406", "O 6.709 9.193 2.244", "O 11.597 12.820 2.936", "O 3.345 12.580 1.811", "O 11.176 10.166 3.104", "O 9.778 4.063 12.220", "O 5.594 0.942 0.376", "O 3.263 6.125 12.161", "O 11.243 2.438 2.974", "O 7.193 6.325 4.346", "O 7.958 8.267 6.520", "O 3.096 1.786 8.780", "O 8.366 3.953 4.106", "O 6.523 11.170 7.226", "O 0.892 0.826 3.537", "O 3.216 6.729 9.404", "O 4.434 3.835 0.674", "O 2.439 4.532 8.178", "O 8.214 1.157 3.344", "O 13.084 5.330 7.356", "O 3.214 10.876 12.457", "O 11.737 0.507 11.181", "O 1.079 1.972 10.952", "O 7.641 6.420 1.524", "O 0.692 11.444 11.444", "O 3.433 0.312 11.455", "O 9.681 8.954 0.624", "O 13.136 7.848 2.237", "O 4.419 10.682 4.085", "O 5.390 2.677 3.396", "O 9.448 12.067 5.486", "O 0.254 2.322 7.930", "O 4.000 11.652 9.034", "O 5.952 11.120 13.187", "O 12.073 2.837 12.953", "O 8.173 5.328 6.858", "O 0.953 5.908 4.514", "O 10.063 9.607 7.768", "O 9.464 1.342 10.268", "O 3.441 9.608 7.119", "O 8.371 6.380 11.878"], "greatest_shear_stress_from_being_held_cubic_GPa": 1.0}, "network_in_r²SCAN": {"percent_of_atoms_by_their_number_of_bonds": {"In": {"4": 4, "5": 54, "6": 42}, "Ga": {"4": 83, "5": 17}, "Zn": {"3": 4, "4": 83, "5": 12}, "O": {"3": 59, "4": 41}}, "bonds'_quartiles_Å": {"In–O": [2.101, 2.146, 2.22], "Ga–O": [1.83, 1.848, 1.885], "Zn–O": [1.934, 1.978, 2.032]}, "percent_of_linked_polyhedra_that_share": {"a corner": 81, "an edge": 19, "a face": 0}, "radius_of_a_cell's_widest_void_to_the_nuclei_Å": 2.8, "Bragg_strength": 0.18, "percent_of_crystal-like_atoms": 0, "mean_Bader_charges_e": {"In": 1.94, "Ga": 1.94, "Zn": 1.31, "O": -1.3}}, "edge_states_in_HSE06": {"highest_filled": {"atoms_that_it_is_spread_over": 2, "percent_on": {"In": 1, "Ga": 0, "Zn": 11, "O": 87}}, "lowest_empty": {"atoms_that_it_is_spread_over": 145, "percent_on": {"In": 23, "Ga": 12, "Zn": 13, "O": 52}}}, "warnings_on_these_values": ["permittivities: soft_polar_mode"], "values": {"gap, in eV": {"r²SCAN": 1.25, "TASK": 2.25, "HSE06": 2.37, "HISS": 3.29, "DD-PBE0": 3.49, "DD-RSH-CAM": 4.29, "G₀W₀ on r²SCAN": 2.82}, "valence edge against a reference at the O atoms, in eV": {"r²SCAN": -9.94, "TASK": -10.43, "HSE06": -10.77, "HISS": -11.81, "DD-PBE0": -11.5, "DD-RSH-CAM": -12.33}, "conduction edge against a reference at the O atoms, in eV": {"r²SCAN": -8.7, "TASK": -8.18, "HSE06": -8.4, "HISS": -8.51, "DD-PBE0": -8.01, "DD-RSH-CAM": -8.04}, "electron's effective mass, in m₀": {"r²SCAN": 0.258, "TASK": 0.321, "HSE06": 0.284}, "optical permittivity ε∞": {"r²SCAN": 3.8, "DD-PBE0": 3.38}, "ions' part of the static permittivity": {"r²SCAN": 7.0}, "density, in g/cm³": {"r²SCAN": 5.45}, "mean In–O bond, in Å": {"r²SCAN": 2.17}, "mean Ga–O bond, in Å": {"r²SCAN": 1.874}, "mean Zn–O bond, in Å": {"r²SCAN": 1.999}, "mean number of bonds of In": {"r²SCAN": 5.38}, "mean number of bonds of Ga": {"r²SCAN": 4.17}, "mean number of bonds of Zn": {"r²SCAN": 4.08}, "mean number of bonds of O": {"r²SCAN": 3.41}}, "ageing_in_r²SCAN": {"trials": 459, "of_which_lowered_the_cell": 1, "lower_forms_taken": 1, "each_cell's_fall_in_energy_eV": [0.06], "like_trials_afterwards_at_random_sites": 24, "falls_of_over_0.04_eV_in_those": []}, "note_on_the_runs": "A run of the ageing, or of its test, holds dozens to hundreds of relaxations, of which only the longest gives the steps and atoms below. A figure in a warning there is one run's.", "run_times": ["anneals by molecular dynamics, and relaxations with a learned potential, and not DFT, 7 runs (168 atoms): 155 to 1,146 s each on one shared H100.", "r²SCAN relaxation of the atoms and the volume, in our DFT code, 2 runs (168 atoms): 8 to 14 s each on one H200.", "r²SCAN relaxations that age the cell, in our DFT code, 2 runs (167 to 169 atoms): 532 to 1,215 s each on one H200.", "permittivities by perturbation theory, in r²SCAN and then DD-PBE0, in our DFT code (168 atoms): 178 s on one H200.", "single points in r²SCAN, TASK, HSE06, HISS, DD-PBE0, DD-RSH-CAM, with the search for lower states, in our DFT code (168 atoms): 200 s on one H200.", "G₀W₀ on r²SCAN, in our DFT code (168 atoms): 42 s on one H200.", "effective masses by perturbation theory, in r²SCAN, TASK and HSE06, in our DFT code (168 atoms): 22 s on one H200.", "r²SCAN relaxations that test the cell's ageing, in our DFT code (167 atoms): 91 s on one H200."]}